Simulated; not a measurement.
{"formula": "Lu3SCl7", "space_group": "P3m1", "property": "electric field gradients and quadrupole couplings", "method": {"name": "r²SCAN+rVV10", "program": "dft", "known_error": "In our tests on 74 crystals, 83 quadrupole couplings of various elements lay typically 10% from the measured ones, and within 25% four times in five, though small ones can be far off."}, "notes": ["The gradients are for atoms at rest. Vzz is the tensor's principal value of largest size. A coupling is the size of eQVzz/h, for the isotope's tabulated quadrupole moment Q (Stone, IAEA, INDC(NDS)-0833, 2021). A site's number counts its element's sites in the structure's order.", "Spin–orbit coupling is left out, which can move the gradients at and beside Lu. In our tests it moved some heavy elements' by next to nothing, and Bi's in Bi₂Se₃ by over half.", "The remaining notes are on the crystal's structure and ground state.", "The gap of a halide in r²SCAN+rVV10 is typically 25 to 35% too narrow, by our tests."], "values": {"sites": {"Lu": {"Vzz_1e21_V_per_m2": 5.88, "asymmetry": 0.49, "isotope": "175Lu", "quadrupole_coupling_size_MHz": 497, "highest_NQR_line_MHz": 104}, "S": {"Vzz_1e21_V_per_m2": -0.149, "asymmetry": 0.0, "isotope": "33S", "quadrupole_coupling_size_MHz": 0.25, "highest_NQR_line_MHz": 0.125}, "Cl1": {"Vzz_1e21_V_per_m2": -2.23, "asymmetry": 0.0, "Vzz_axis": "along c", "isotope": "35Cl", "quadrupole_coupling_size_MHz": 4.41, "highest_NQR_line_MHz": 2.21}, "Cl2": {"Vzz_1e21_V_per_m2": -5.66, "asymmetry": 0.38, "Vzz_axis": "at 89° to its shortest bond (to Lu)", "isotope": "35Cl", "quadrupole_coupling_size_MHz": 11.2, "highest_NQR_line_MHz": 5.72}, "Cl3": {"Vzz_1e21_V_per_m2": -5.79, "asymmetry": 0.48, "Vzz_axis": "at 90° to its shortest bond (to Lu)", "isotope": "35Cl", "quadrupole_coupling_size_MHz": 11.4, "highest_NQR_line_MHz": 5.94}}}, "structure": {"cell": {"a": 7.649, "c": 5.896}, "sites": [["Lu", "3d", 0.1609, 0.8391, 0], ["S", "1a", 0, 0, 0.2411], ["Cl", "1b", "1/3", "2/3", 0.7459], ["Cl", "3d", 0.4927, 0.5073, 0.2304], ["Cl", "3d", 0.8379, 0.1621, 0.751]], "relaxed_in": "r²SCAN+rVV10", "starting_structure": "a calculated one, made by putting other elements into a structure from the Materials Project or the Crystallography Open Database and relaxing it with the learned potential PET-OMat"}, "ground_state": {"method": "r²SCAN+rVV10", "program": "dft", "energy_above_hull_meV_per_atom": 36, "magnetic_order": "none"}, "notes_on_the_results": {"notes": ["By Löwdin's projections, Cl1's p orbital along the axis of Vzz holds 1.82 electrons, and the two across it 1.79 each on average; Cl2's p orbital along the axis of Vzz holds 1.86 electrons, and the two across it 1.78 each on average; Cl3's p orbital along the axis of Vzz holds 1.85 electrons, and the two across it 1.78 each on average. These counts move charge from anions to cations, so they compare only between sites with like neighbours, and to about 0.03 electron. In our tests an imbalance of under 0.2 electron followed the gradient poorly."]}, "run_times": {"this_property": ["r²SCAN+rVV10 single point with electric field gradients (11 atoms, 175 k-points): 58 s on 4 vCPUs (Intel Xeon).", "r²SCAN+rVV10 single point (11 atoms, 175 k-points): 32 s on 4 vCPUs (Intel Xeon).", "Together these used 6.0 vCPU-minutes."]}}